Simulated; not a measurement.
{"series": "Y in place of Al, at charge 0, at the grain boundaries of Al2O3 (corundum)", "what_changes": "the boundary", "about": "These values are gathered from the members' own records, and the series may have further members that aren't given here. A pair of members is compared in the methods that have both. The methods disagree on it if two put it in opposite orders, each by more than any stated margin, and it's otherwise too close to tell if one is within that margin. Signs are counted likewise. A percentage is null where the mean size is within the margin. Agreement between methods doesn't show that they're right.", "quantities": [{"quantity": "segregation energy, in eV: the guest's lowest form at the boundary less its lowest in the bulk, so negative where it's bound", "methods_and_checks": ["r²SCAN relaxations, from a learned potential's search, with the other methods as single points on those structures, scaled to their own lattices. They're at 0 K, with one guest in a small periodic cell. DD-PBE0 is the dielectric-dependent hybrid, with 32.2% of exact exchange, from r²SCAN's ε∞ of the crystal. A guest is kept to its named sort of site, in the bulk too, though it may prefer another. In our tests on 5 cases in oxides, twice the area moved the lowest segregation energy by 0.07 eV on average (12% of the mean size, and at most 0.29 eV). Harder searches on other potentials found a form over 0.05 eV lower, in the bulk or at the boundary, in none of 12 random cases. Our segregation energies in oxides have no lab check, as we found no usable measurement."], "members": [{"member": "(01-12) twin boundary", "r²SCAN": -1.25, "HSE06": -1.23, "DD-PBE0": -1.26, "PBEsol": -1.13}, {"member": "(10-14) twin boundary", "r²SCAN": -2.16, "HSE06": -2.12, "DD-PBE0": -2.17, "PBEsol": -1.88}], "agreement": {"margin": 0.05, "all methods": {"on_each_member's_sign": {"agree": 2, "disagree": 0}, "on_each_pair's_order": {"agree": 1, "disagree": 0}}, "HSE06 against r²SCAN": {"on_each_member's_sign": {"agree": 2, "disagree": 0}, "on_each_pair's_order": {"agree": 1, "disagree": 0}, "mean_difference": 0.03, "mean_absolute_difference_as_percent_of_the_mean_size": 1.8, "mean_absolute_difference_in_changes_between_members_as_percent_of_their_mean_size": 2.2}, "DD-PBE0 against r²SCAN": {"on_each_member's_sign": {"agree": 2, "disagree": 0}, "on_each_pair's_order": {"agree": 1, "disagree": 0}, "mean_difference": -0.01, "mean_absolute_difference_as_percent_of_the_mean_size": 0.6, "mean_absolute_difference_in_changes_between_members_as_percent_of_their_mean_size": 0.0}, "PBEsol against r²SCAN": {"on_each_member's_sign": {"agree": 2, "disagree": 0}, "on_each_pair's_order": {"agree": 1, "disagree": 0}, "mean_difference": 0.2, "mean_absolute_difference_as_percent_of_the_mean_size": 11.7, "mean_absolute_difference_in_changes_between_members_as_percent_of_their_mean_size": 17.6}}}, {"quantity": "change in the ideal work of separation, in eV for each guest, when the boundary is parted into two free faces, with the guest in its lowest form on or just under either face", "methods_and_checks": ["r²SCAN relaxations, from a learned potential's search, with the other methods as single points on those structures, scaled to their own lattices. They're at 0 K, with one guest in a small periodic cell. DD-PBE0 is the dielectric-dependent hybrid, with 32.2% of exact exchange, from r²SCAN's ε∞ of the crystal. A guest is kept to its named sort of site, in the bulk too, though it may prefer another. In our tests on 5 cases in oxides, twice the area moved the lowest segregation energy by 0.07 eV on average (12% of the mean size, and at most 0.29 eV). Harder searches on other potentials found a form over 0.05 eV lower, in the bulk or at the boundary, in none of 12 random cases. Too few measurements could be compared to pass or fail our changes to cohesion in oxides. r²SCAN had the wrong sign for the only guest with a value, which loose tests find to strengthen Al₂O₃'s boundaries."], "members": [{"member": "(01-12) twin boundary", "r²SCAN": -1.26, "HSE06": -1.22, "DD-PBE0": -1.25, "PBEsol": -1.09}, {"member": "(10-14) twin boundary", "note": "So its faces are metastable, and the value of a guest that disturbs them is unsure by up to about 1.2 eV. ", "r²SCAN": -1.08, "HSE06": -1.05, "DD-PBE0": -1.09, "PBEsol": -1.04}], "agreement": {"margin": 0.05, "all methods": {"on_each_member's_sign": {"agree": 2, "disagree": 0}, "on_each_pair's_order": {"agree": 0, "disagree": 0, "too_close_to_tell": 1}}, "HSE06 against r²SCAN": {"on_each_member's_sign": {"agree": 2, "disagree": 0}, "on_each_pair's_order": {"agree": 1, "disagree": 0}, "mean_difference": 0.035, "mean_absolute_difference_as_percent_of_the_mean_size": 3.0, "mean_absolute_difference_in_changes_between_members_as_percent_of_their_mean_size": 5.6}, "DD-PBE0 against r²SCAN": {"on_each_member's_sign": {"agree": 2, "disagree": 0}, "on_each_pair's_order": {"agree": 1, "disagree": 0}, "mean_difference": 0.0, "mean_absolute_difference_as_percent_of_the_mean_size": 0.9, "mean_absolute_difference_in_changes_between_members_as_percent_of_their_mean_size": 11.1}, "PBEsol against r²SCAN": {"on_each_member's_sign": {"agree": 2, "disagree": 0}, "on_each_pair's_order": {"agree": 0, "disagree": 0, "too_close_to_tell": 1}, "mean_difference": 0.105, "mean_absolute_difference_as_percent_of_the_mean_size": 9.0, "mean_absolute_difference_in_changes_between_members_as_percent_of_their_mean_size": 72.2}}}]}